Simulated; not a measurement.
{"series": "F beside N on the O site of amorphous InGaZnO₄ in a stack of amorphous Al₂O₃ on amorphous InGaZnO₄, by its depth at interface 1, amorphous InGaZnO₄ under amorphous Al₂O₃", "what_changes": "its depth, and with it the local bonds and strain, which differ from site to site", "about": "These values are gathered from the members' own records, and the series may have further members that aren't given here. A pair of members is compared in the methods that have both. The methods disagree on it if two put it in opposite orders, each by more than any stated margin, and it's otherwise too close to tell if one is within that margin. Signs are counted likewise. A percentage is null where the mean size is within the margin. Agreement between methods doesn't show that they're right.", "quantities": [{"quantity": "the binding energy against the free atoms or radicals, in eV, with the Fermi level at mid-gap in amorphous InGaZnO₄", "methods_and_checks": ["Plane-wave PAW DFT, with waves that fade out about a cutoff of 510 eV and end at 561, the one k-point (¼, ¼, ¼) and 0.01 eV of Gaussian smearing. The meta-GGA r²SCAN and the screened hybrid HSE06 each relaxed all the atoms, at a fixed lattice. The learned potential PET-MAD proposed the forms. Each defect is in its lowest held charge, and a group such as OH is whole unless a note says otherwise. A layer's band edges are calculated apart, in the same functional on a k-mesh, and lined up by the potential at its inner atoms. They are the bulk material's, and lack a thin layer's confinement, though a monolayer's are those of the lone sheet. A crystal's have r²SCAN's shift from spin–orbit coupling, which nothing else has, and a glass's lie in the tails of its bands. Against 10 measured activation energies of H₂'s reaction with dangling bonds and of the H's loss, with zero-point terms, HSE06 was 0.35 eV off on average (16% of their size). That missed our marks, but beat predicting no change between like cases. The others' mean misses were: HISS 0.36 eV (17%), r²SCAN 0.39 eV (18%). At the Si and Ge of a channel, its barriers counted from H₂ in the gas were on average 0.33 eV too low (21%), and its energies to free an H atom 0.48 eV too high (18%). Some of the measured barriers count from H₂ dissolved in the oxide, which could move that first error by 0.1 eV (6%) either way. Those are all in Si, SiGe, SiC or SiO₂, and no other material's, passivant's or step's energy was checked. r²SCAN's anharmonic X–H stretches were on average 2.6% from 12 measured ones, some of them on free surfaces. That failed our check, as it did no better between like cases than predicting no change. Against 10 measured levels of dangling bonds at Si and SiC under SiO₂, HSE06 was 0.58 eV off on average (28% of the gap). That failed our check, as it did no better between like cases than predicting no change. On Si its +1/0 levels were on average 0.31 eV too low (28%), and its 0/−1 levels 0.13 eV too high (12%). On SiC those of a C adatom over a second-layer C, which may not be the measured centre, were 2.01 eV too high (62%). Against 46 measured levels of main-group defects in bulk crystals, placed in the middle of such stacks' channels, HSE06 gave a value for 43, and was 0.13 eV off on average (7% of the gap). That missed our marks, but beat predicting no change between like cases. Against 24 measured levels of transition metals placed likewise, HSE06 was 0.18 eV off on average (13% of the gap). That passed our check. Against 9 measured levels in insulators, which are less surely assigned, HSE06 gave a value for 7, and was 0.54 eV off on average (8% of the insulator's calculated gap), mostly too low. That missed our marks, but beat predicting no change between like cases. Against 36 measured valence offsets at insulators, HSE06 was 0.73 eV off on average (36% of their size), mostly too low. That missed our marks, but beat predicting no change between like cases. HSE06's isotropic hyperfine couplings were a median of 22% from 9 measured ones. That missed our marks, but beat predicting no change between like cases. For amorphous Al₂O₃ on amorphous InGaZnO₄, the HSE06 barrier for holes from amorphous InGaZnO₄ into amorphous Al₂O₃, as a mean over its interfaces, is 1.21 eV (127%) under one laboratory's measurement, and has the opposite sign, so which side's band edge is the higher is probably wrong here."], "members": [{"member": "at a depth of 0.2 Å (O216, which was bonded to one Al, one Ga and one Zn)", "note": "At mid-gap HSE06 has the charge +5 when bare, and +4 with the passivant. Bare: In HSE06 these atoms have left their sites in the clean stack, by up to 3.7 Å: in charge +7, N271, Ga6, O224 and O266; in charge +6, N271, Ga6 and O224; in charge +5 and +4, N271, Ga6, Zn60, O246 and O266; in charge +3 and +2, O266. The energies and levels of such a charge include that rearrangement. Bare: In charge +4 the atoms ended in different forms in HSE06 and r²SCAN, so part of their difference is one of structure. Bare: In HSE06's charge +7, +6, +5 and +4 the stack has rebonded well beyond the defect, and an atom over 5 Å away has moved by over 1 Å. Its energy and levels include that rearrangement. Bare: In HSE06 the far atoms' potential fits the model of charge +7 poorly, so its correction is less sure. With the passivant: In HSE06 these atoms have left their sites in the clean stack, by up to 3.6 Å: in charge +6 and +5, N271, Ga6, O224 and O266; in charge +4 and +3, N271, Ga6, Zn60, O246 and O266; in charge +1, O266. The energies and levels of such a charge include that rearrangement. With the passivant: In charge +6 and +3 the atoms ended in different forms in HSE06 and r²SCAN, so part of their difference is one of structure. With the passivant: In HSE06's charge +6, +5, +4 and +3 the stack has rebonded well beyond the defect, and an atom over 5 Å away has moved by over 1 Å. Its energy and levels include that rearrangement. With the passivant: In HSE06 the far atoms' potential fits the model of charge +6 poorly, so its correction is less sure. "}, {"member": "at a depth of 2.5 Å (O74, which was bonded to two Ga and one Zn)", "note": "At mid-gap HSE06 has the charge +5 when bare, and +4 with the passivant. Bare: In HSE06 these atoms have left their sites in the clean stack, by up to 3.0 Å: in charge +5 and +4, Zn60, O81 and O140; in charge +3, N271 and O81; in charge +2 and +1, O81. The energies and levels of such a charge include that rearrangement. Bare: In HSE06's charge +5 and +4 the stack has rebonded well beyond the defect, and an atom over 5 Å away has moved by over 1 Å. Its energy and levels include that rearrangement. With the passivant: In HSE06 these atoms have left their sites in the clean stack, by up to 3.0 Å: in charge +4, +3 and +2, Zn60, O81 and O140; in charge +1, N271. The energies and levels of such a charge include that rearrangement. With the passivant: In charge +4 the atoms ended in different forms in HSE06 and r²SCAN, so part of their difference is one of structure. With the passivant: In HSE06's charge +4, +3, +2 and +1 the stack has rebonded well beyond the defect, and an atom over 5 Å away has moved by over 1 Å. Its energy and levels include that rearrangement. ", "r²SCAN": 3.98}, {"member": "at a depth of 6.5 Å (O75, which was bonded to two In and two Zn)", "note": "At mid-gap HSE06 has the charge +5 when bare, and +4 with the passivant. Bare: In HSE06 these atoms have left their sites in the clean stack, by up to 3.6 Å: in charge +7 and +6, N271, In31, Zn57, O70, O224 and O266; in charge +5, N271, O224 and O258; in charge +4, N271, O224 and O266; in charge +3, +2 and +1, N271, Zn41 and O224. The energies and levels of such a charge include that rearrangement. Bare: In HSE06's charge +7, +6 and +5 the stack has rebonded well beyond the defect, and an atom over 5 Å away has moved by over 1 Å. Its energy and levels include that rearrangement. Bare: In HSE06 the far atoms' potential fits the model of charge +7, +6 and +5 poorly, so its correction is less sure. With the passivant: In HSE06 these atoms have left their sites in the clean stack, by up to 3.7 Å: in charge +6 and +5, N271, In31, Zn57, O70, O224, O243 and O266; in charge +4 and +3, N271, O224, O243 and O266; in charge +2 and 0, N271, Zn41 and O224; in charge +1, N271, Zn41, O224 and O243; in charge −2, O243. The energies and levels of such a charge include that rearrangement. With the passivant: In charge +3, +1 and −1 the atoms ended in different forms in HSE06 and r²SCAN, so part of their difference is one of structure. With the passivant: In HSE06's charge +6, +5, +4, +3 and +1 the stack has rebonded well beyond the defect, and an atom over 5 Å away has moved by over 1 Å. Its energy and levels include that rearrangement. With the passivant: In HSE06 the far atoms' potential fits the model of charge +6 and +5 poorly, so its correction is less sure.", "HSE06": 4.06, "HISS": 4.2, "r²SCAN": 4.01}]}, {"quantity": "the energy that passivation takes up, in eV, with atoms exchanged with their elements and the Fermi level at mid-gap in amorphous InGaZnO₄", "methods_and_checks": ["Plane-wave PAW DFT, with waves that fade out about a cutoff of 510 eV and end at 561, the one k-point (¼, ¼, ¼) and 0.01 eV of Gaussian smearing. The meta-GGA r²SCAN and the screened hybrid HSE06 each relaxed all the atoms, at a fixed lattice. The learned potential PET-MAD proposed the forms. Each defect is in its lowest held charge, and a group such as OH is whole unless a note says otherwise. A layer's band edges are calculated apart, in the same functional on a k-mesh, and lined up by the potential at its inner atoms. They are the bulk material's, and lack a thin layer's confinement, though a monolayer's are those of the lone sheet. A crystal's have r²SCAN's shift from spin–orbit coupling, which nothing else has, and a glass's lie in the tails of its bands. Against 10 measured activation energies of H₂'s reaction with dangling bonds and of the H's loss, with zero-point terms, HSE06 was 0.35 eV off on average (16% of their size). That missed our marks, but beat predicting no change between like cases. The others' mean misses were: HISS 0.36 eV (17%), r²SCAN 0.39 eV (18%). At the Si and Ge of a channel, its barriers counted from H₂ in the gas were on average 0.33 eV too low (21%), and its energies to free an H atom 0.48 eV too high (18%). Some of the measured barriers count from H₂ dissolved in the oxide, which could move that first error by 0.1 eV (6%) either way. Those are all in Si, SiGe, SiC or SiO₂, and no other material's, passivant's or step's energy was checked. r²SCAN's anharmonic X–H stretches were on average 2.6% from 12 measured ones, some of them on free surfaces. That failed our check, as it did no better between like cases than predicting no change. Against 10 measured levels of dangling bonds at Si and SiC under SiO₂, HSE06 was 0.58 eV off on average (28% of the gap). That failed our check, as it did no better between like cases than predicting no change. On Si its +1/0 levels were on average 0.31 eV too low (28%), and its 0/−1 levels 0.13 eV too high (12%). On SiC those of a C adatom over a second-layer C, which may not be the measured centre, were 2.01 eV too high (62%). Against 46 measured levels of main-group defects in bulk crystals, placed in the middle of such stacks' channels, HSE06 gave a value for 43, and was 0.13 eV off on average (7% of the gap). That missed our marks, but beat predicting no change between like cases. Against 24 measured levels of transition metals placed likewise, HSE06 was 0.18 eV off on average (13% of the gap). That passed our check. Against 9 measured levels in insulators, which are less surely assigned, HSE06 gave a value for 7, and was 0.54 eV off on average (8% of the insulator's calculated gap), mostly too low. That missed our marks, but beat predicting no change between like cases. Against 36 measured valence offsets at insulators, HSE06 was 0.73 eV off on average (36% of their size), mostly too low. That missed our marks, but beat predicting no change between like cases. HSE06's isotropic hyperfine couplings were a median of 22% from 9 measured ones. That missed our marks, but beat predicting no change between like cases. For amorphous Al₂O₃ on amorphous InGaZnO₄, the HSE06 barrier for holes from amorphous InGaZnO₄ into amorphous Al₂O₃, as a mean over its interfaces, is 1.21 eV (127%) under one laboratory's measurement, and has the opposite sign, so which side's band edge is the higher is probably wrong here."], "members": [{"member": "at a depth of 0.2 Å (O216, which was bonded to one Al, one Ga and one Zn)", "note": "At mid-gap HSE06 has the charge +5 when bare, and +4 with the passivant. Bare: In HSE06 these atoms have left their sites in the clean stack, by up to 3.7 Å: in charge +7, N271, Ga6, O224 and O266; in charge +6, N271, Ga6 and O224; in charge +5 and +4, N271, Ga6, Zn60, O246 and O266; in charge +3 and +2, O266. The energies and levels of such a charge include that rearrangement. Bare: In charge +4 the atoms ended in different forms in HSE06 and r²SCAN, so part of their difference is one of structure. Bare: In HSE06's charge +7, +6, +5 and +4 the stack has rebonded well beyond the defect, and an atom over 5 Å away has moved by over 1 Å. Its energy and levels include that rearrangement. Bare: In HSE06 the far atoms' potential fits the model of charge +7 poorly, so its correction is less sure. With the passivant: In HSE06 these atoms have left their sites in the clean stack, by up to 3.6 Å: in charge +6 and +5, N271, Ga6, O224 and O266; in charge +4 and +3, N271, Ga6, Zn60, O246 and O266; in charge +1, O266. The energies and levels of such a charge include that rearrangement. With the passivant: In charge +6 and +3 the atoms ended in different forms in HSE06 and r²SCAN, so part of their difference is one of structure. With the passivant: In HSE06's charge +6, +5, +4 and +3 the stack has rebonded well beyond the defect, and an atom over 5 Å away has moved by over 1 Å. Its energy and levels include that rearrangement. With the passivant: In HSE06 the far atoms' potential fits the model of charge +6 poorly, so its correction is less sure. "}, {"member": "at a depth of 2.5 Å (O74, which was bonded to two Ga and one Zn)", "note": "At mid-gap HSE06 has the charge +5 when bare, and +4 with the passivant. Bare: In HSE06 these atoms have left their sites in the clean stack, by up to 3.0 Å: in charge +5 and +4, Zn60, O81 and O140; in charge +3, N271 and O81; in charge +2 and +1, O81. The energies and levels of such a charge include that rearrangement. Bare: In HSE06's charge +5 and +4 the stack has rebonded well beyond the defect, and an atom over 5 Å away has moved by over 1 Å. Its energy and levels include that rearrangement. With the passivant: In HSE06 these atoms have left their sites in the clean stack, by up to 3.0 Å: in charge +4, +3 and +2, Zn60, O81 and O140; in charge +1, N271. The energies and levels of such a charge include that rearrangement. With the passivant: In charge +4 the atoms ended in different forms in HSE06 and r²SCAN, so part of their difference is one of structure. With the passivant: In HSE06's charge +4, +3, +2 and +1 the stack has rebonded well beyond the defect, and an atom over 5 Å away has moved by over 1 Å. Its energy and levels include that rearrangement. ", "r²SCAN": -3.13}, {"member": "at a depth of 6.5 Å (O75, which was bonded to two In and two Zn)", "note": "At mid-gap HSE06 has the charge +5 when bare, and +4 with the passivant. Bare: In HSE06 these atoms have left their sites in the clean stack, by up to 3.6 Å: in charge +7 and +6, N271, In31, Zn57, O70, O224 and O266; in charge +5, N271, O224 and O258; in charge +4, N271, O224 and O266; in charge +3, +2 and +1, N271, Zn41 and O224. The energies and levels of such a charge include that rearrangement. Bare: In HSE06's charge +7, +6 and +5 the stack has rebonded well beyond the defect, and an atom over 5 Å away has moved by over 1 Å. Its energy and levels include that rearrangement. Bare: In HSE06 the far atoms' potential fits the model of charge +7, +6 and +5 poorly, so its correction is less sure. With the passivant: In HSE06 these atoms have left their sites in the clean stack, by up to 3.7 Å: in charge +6 and +5, N271, In31, Zn57, O70, O224, O243 and O266; in charge +4 and +3, N271, O224, O243 and O266; in charge +2 and 0, N271, Zn41 and O224; in charge +1, N271, Zn41, O224 and O243; in charge −2, O243. The energies and levels of such a charge include that rearrangement. With the passivant: In charge +3, +1 and −1 the atoms ended in different forms in HSE06 and r²SCAN, so part of their difference is one of structure. With the passivant: In HSE06's charge +6, +5, +4, +3 and +1 the stack has rebonded well beyond the defect, and an atom over 5 Å away has moved by over 1 Å. Its energy and levels include that rearrangement. With the passivant: In HSE06 the far atoms' potential fits the model of charge +6 and +5 poorly, so its correction is less sure.", "HISS": -3.55, "r²SCAN": -3.15}]}, {"quantity": "the level +6/+5 with the passivant, in eV over the valence edge of amorphous InGaZnO₄"}, {"quantity": "the level +6/+4 with the passivant, in eV over the valence edge of amorphous InGaZnO₄"}, {"quantity": "the level +5/+4 with the passivant, in eV over the valence edge of amorphous InGaZnO₄"}, {"quantity": "the level +4/+3 with the passivant, in eV over the valence edge of amorphous InGaZnO₄"}, {"quantity": "the level +3/+2 with the passivant, in eV over the valence edge of amorphous InGaZnO₄"}, {"quantity": "the level +2/+1 with the passivant, in eV over the valence edge of amorphous InGaZnO₄"}, {"quantity": "the level +1/0 with the passivant, in eV over the valence edge of amorphous InGaZnO₄"}, {"quantity": "the level 0/−1 with the passivant, in eV over the valence edge of amorphous InGaZnO₄"}, {"quantity": "the level −1/−2 with the passivant, in eV over the valence edge of amorphous InGaZnO₄"}, {"quantity": "the level +1/−2 with the passivant, in eV over the valence edge of amorphous InGaZnO₄"}]}